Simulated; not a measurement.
{"formula": "KAmSiSe4", "space_group": "P2_1", "property": "orbital make-up of the electronic states", "method": {"name": "r²SCAN+rVV10, with Löwdin's projections of the states", "program": "our DFT code", "known_error": "In our tests on 61 crystals, our DFT code and VASP agreed within 0.05 eV on a centre and 1 point on a share nine times in ten, but another choice of orbitals often changes a share by 10 to 60% of itself, and typically moves a centre by 0.1 eV, or by 0.3 for an early metal's d and 0.7 for a metal's p."}, "notes": ["Our DFT code projects the states on free atoms' orbitals, made orthogonal by Löwdin's method, and our own script averages over energy, so counts and shares are approximate.", "A shell's centre is the mean energy of the middle 80% of its filled states, over all its element's atoms, and its marks are the means around their 10% and 90% points. Its count includes its share of the bonds, so a formally empty shell has one too.", "Energies are from the valence-band top, and states are counted down to −12 eV, or −17 for K 3p, Am 6d, Si 3p and Se 4p. A shell may have gaps between its marks, so its centre is a mean and needn't be a level. Weight in a distant band can pull a mark far out, and the centre too.", "In reality the 5f states of Am are much changed by spin–orbit coupling and by correlation, which are left out, so their figures are only a rough guide.", "The shares of the highest filled and the lowest empty state are means over any states that are degenerate with them. Those within 0.3 eV can differ, since a flatter band nearby can outweigh that state.", "The rest of the states lies in shells that aren't named, such as most elements' outer s, or in no orbital, as between the atoms. Most metals' empty p shells aren't projected on, so their neighbours' counts and shares take in part of that weight.", "The d shell of Am is wide enough to take in part of the neighbours' states, so its weight in the filled states can be too high.", "These states are calculated without spin–orbit coupling, which would split Se 4p, and could mix or swap the make-up of the band edges.", "The remaining notes are on the crystal's structure and ground state.", "One compound that might be among its lowest competing phases, Am₁₂Si₅Se₂₈ (structure by analogy, space group P1, with 45 atoms in its primitive cell), went uncalculated, so the energy above the hull may be too low.", "Nearly all the compounds of Am from which the hull is built are copies of like elements' compounds, so a missing competing phase is likelier than usual.", "A partly filled 5f shell has several states in r²SCAN, and a calculation can end in one that is up to 0.1 eV per atom above the lowest, with another gap and another ranking of the magnetic orders. In our tests against measurement, r²SCAN bound trivalent americium too weakly, by about 0.8 eV for each Am atom, and tetravalent by 0.4. So it can make americium divalent where it really isn't.", "The ground state's moments on americium are the spins alone, without the orbital moments that spin–orbit coupling brings. In trivalent americium, the usual kind, the orbital moment cancels the spin, so americium may really have no moment.", "r²SCAN puts the filled 5f levels of americium too high and the empty ones too low, so the real gap may be much wider than r²SCAN's.", "The ground state's two gaps alone don't show whether spin–orbit coupling has inverted the bands.", "r²SCAN+rVV10 can choose the wrong magnetic order, or give one to a crystal that really has none."], "caution": "The crystal's structure or ground state is in some doubt; see the notes after the results.", "values": {"filled_shells": {"K 3p": {"electrons_per_atom": 6.0, "centre_eV": -13.59, "lower_mark_eV": -13.8, "upper_mark_eV": -13.4}, "Am 6d": {"electrons_per_atom": 1.9, "centre_eV": null, "lower_mark_eV": null, "upper_mark_eV": -1.1}, "Am 5f": {"electrons_per_atom": 6.4, "centre_eV": -0.85, "lower_mark_eV": -1.6, "upper_mark_eV": -0.3}, "Si 3p": {"electrons_per_atom": 2.3, "centre_eV": null, "lower_mark_eV": null, "upper_mark_eV": -3.0}, "Se 4p": {"electrons_per_atom": 4.6, "centre_eV": -2.19, "lower_mark_eV": -4.7, "upper_mark_eV": -0.8}}, "shares_within_0.3_eV_of_the_valence_band_top_percent": {"Am 5f": 57, "Se 4p": 39, "Am 6d": 2, "the rest": 2}, "shares_within_0.3_eV_of_the_conduction_band_bottom_percent": {"Am 5f": 70, "Se 4p": 26, "Am 6d": 2, "the rest": 2}, "shares_of_the_highest_filled_state_percent": {"Se 4p": 58, "Am 5f": 36, "Am 6d": 3, "the rest": 2}, "shares_of_the_lowest_empty_state_percent": {"Am 5f": 80, "Se 4p": 15, "Am 6d": 3, "the rest": 2}, "other_spins_edge_below_the_valence_band_top_eV": 0.39, "other_spins_edge_above_the_conduction_band_bottom_eV": 2.46, "top_and_bottom_have_opposite_spins": false}, "structure": {"cell": {"a": 6.765, "b": 6.986, "c": 8.773, "beta": 107.82}, "sites": [["K", "2a", 0.2422, 0, 0.4374], ["Am", "2a", 0.2639, 0.0221, 0.9436], ["Si", "2a", 0.2861, 0.4735, 0.1827], ["Se", "2a", 0.0801, 0.4237, 0.9276], ["Se", "2a", 0.0907, 0.4665, 0.3488], ["Se", "2a", 0.4686, 0.7392, 0.7683], ["Se", "2a", 0.4774, 0.7459, 0.2139]], "relaxed_in": "r²SCAN+rVV10", "starting_structure": "a guess, made by putting other elements into another crystal's structure, with its cell estimated from like compounds, by learned potentials and a fit to DFT's volumes"}, "ground_state": {"method": "r²SCAN+rVV10", "program": "our DFT code", "energy_above_hull_meV_per_atom": 0, "magnetic_order": "ferromagnetic", "kind_of_order_is_decided_in_this_method": false}, "notes_on_the_results": {"notes": ["Part of Am 6d lies far down, among the s bands, which pull its lower mark down to −12.8 eV, and can pull its centre too, which comes out at −4.44 eV, so neither is given as a value.", "Part of Si 3p lies far down, among the s bands, which pull its lower mark down to −12.5 eV, and can pull its centre too, which comes out at −6.00 eV, so neither is given as a value.", "The highest energy at which K 3p holds most of the states is −13.35 eV, and the next band begins 0.55 eV above that.", "The remaining notes are on the crystal's structure and ground state.", "The magnetic order is undecided, since the lowest states are too close to rank with confidence.", "The gap depends on the order: in r²SCAN+rVV10 and on the same k-points, another state, with opposed spins and no net moment, has a gap that is 0.05 eV wider."]}, "run_times": {"this_property": ["Our DFT code, r²SCAN+rVV10 single point with density of states (14 atoms, 100 k-points, 504-point k-mesh for the density of states, spin-polarised): 4.2 min on 16 vCPUs (Intel Xeon)."]}}